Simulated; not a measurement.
{"formula": "Tl4SF2", "space_group": "Cmcm", "property": "electric field gradients and quadrupole couplings", "method": {"name": "r²SCAN+rVV10", "program": "dft", "known_error": "In our tests on 74 crystals, 83 quadrupole couplings of various elements lay typically 10% from the measured ones, and within 25% four times in five, though small ones can be far off."}, "notes": ["The gradients are for atoms at rest. Vzz is the tensor's principal value of largest size. A coupling is the size of eQVzz/h, for the isotope's tabulated quadrupole moment Q (Stone, IAEA, INDC(NDS)-0833, 2021). A site's number counts its element's sites in the structure's order.", "Spin–orbit coupling is left out, which can move the gradients at and beside Tl. In our tests it moved some heavy elements' by next to nothing, and Bi's in Bi₂Se₃ by over half.", "We haven't compared a gradient at Tl1, Tl2 and Tl3 with measurement, so the known error doesn't cover it.", "The remaining notes are on the crystal's structure and ground state.", "Without spin–orbit coupling, a narrow gap in r²SCAN+rVV10 of a compound of Sb, Te, Hg or Tl can be too wide as well as too narrow.", "With spin–orbit coupling a gap in r²SCAN+rVV10 is usually too narrow, so it needn't be nearer the real one than the gap without."], "caution": "Some of these results are doubtful; see the notes after them.", "structure": {"cell": {"a": 4.054, "b": 12.714, "c": 13.16}, "sites": [["Tl", "4a", 0, 0, 0], ["Tl", "4c", 0, 0.4289, 0.25], ["Tl", "8f", 0, 0.2724, 0.6241], ["S", "4c", 0, 0.0878, 0.25], ["F", "8f", 0, 0.366, 0.0408]], "relaxed_in": "r²SCAN+rVV10", "starting_structure": "a calculated one from the Alexandria database"}, "values": {"sites": {"Tl1": {"Vzz_1e21_V_per_m2": -2.99, "asymmetry": 0.38}, "Tl2": {"Vzz_1e21_V_per_m2": 29.5, "asymmetry": 0.36}, "Tl3": {"Vzz_1e21_V_per_m2": 3.64, "asymmetry": 0.96}, "S": {"Vzz_1e21_V_per_m2": 0.42, "asymmetry": 0.55, "Vzz_axis": "along a", "isotope": "33S", "quadrupole_coupling_size_MHz": 0.706, "highest_NQR_line_MHz": 0.37}, "F": {"Vzz_1e21_V_per_m2": 1.92, "asymmetry": 0.26}}}, "ground_state": {"method": "r²SCAN+rVV10", "program": "dft", "energy_above_hull_meV_per_atom": 68, "magnetic_order": "none"}, "notes_on_the_results": {"notes": ["By Löwdin's projections, S's p orbital along the axis of Vzz holds 1.52 electrons, and the two across it 1.54 each on average. These counts move charge from anions to cations, so they compare only between sites with like neighbours, and to about 0.03 electron. In our tests an imbalance of under 0.2 electron followed the gradient poorly.", "Where the asymmetry is near 1, Vzz's sign and axis say little."]}, "run_times": {"this_property": ["r²SCAN+rVV10 single point with electric field gradients (14 atoms, 108 k-points): 35 s on 4 vCPUs (Intel Xeon).", "r²SCAN+rVV10 single point (14 atoms, 108 k-points): 56 s on 4 vCPUs (Intel Xeon).", "Together these used 6.1 vCPU-minutes."]}}